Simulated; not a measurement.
{"formula": "Co5Ge7", "space_group": "I4mm", "property": "optical response and colour of a metal", "method": {"name": "r²SCAN", "program": "dft", "known_error": "In our tests on 21 metals, its reflectance near 633 nm missed the measured one by 4 percentage points in the median, but by 19 to 28 in copper, TiN and AuAl₂, and in an earlier test by 38 in VN."}, "notes": ["The spectrum is that of independent particles, without local fields or spin–orbit coupling. The free electrons' damping isn't calculated, but taken as 0.1 eV. The transitions between bands are smeared by 0.1 eV, and their lifetimes, which would smooth peaks and dips, are left out.", "A reflectance is a flat surface's at normal incidence, and the colour is that of its mirror reflection in daylight. They and ε are means over polarisations. The film is free-standing and has that mean ε, and the sunlight is AM1.5G. The sphere is far smaller than the wavelength, and a value for a range is a mean over photon energy.", "The lowest plasmon is taken as the first energy at which ε₁ rises through zero with an ε₂ under 2, or under 5 if that zero is sharp. The strongest peak of energy loss can lie far higher. Over 8 eV ε₁ often grazes zero, so the plasmon can be many eV wide, and another zero could have counted. Its energy hasn't been tested against measurement.", "The remaining notes are on the crystal's structure and ground state.", "r²SCAN puts the magnetic metals Cr, Fe and Co too low in energy beside many of their compounds, so one that has been made can seem unstable, most of all where that element is among its competing phases."], "structure": {"cell": {"a": 7.544, "c": 5.742}, "sites": [["Co", "2a", 0, 0, 0], ["Co", "8d", 0.2427, 0, 0.3241], ["Ge", "2a", 0, 0, 0.6039], ["Ge", "4b", 0, 0.5, 0.0798], ["Ge", "8c", 0.2151, 0.2151, 1.0002]], "relaxed_in": "r²SCAN", "starting_structure": "a guess, made by putting other elements into a known structure and scaling its cell"}, "values": {"unscreened_plasma_energy_of_free_electrons_eV": 2.46, "least_unscreened_plasma_energy_over_polarisations_eV": 1.9, "polarisation_of_plasmon_and_onset": "across c", "lowest_plasmon_eV": 19.77, "interband_onset_eV": null, "reflectance_percent": {"450 nm": 46, "550 nm": 47, "633 nm": 48, "650 nm": 48}, "permittivity_at_633_nm": {"ε1": 10, "ε2": 19}, "interband_ε2": {"0.5 eV": 20, "0.75 eV": 27, "1 eV": 37, "1.25 eV": 28, "1.5 eV": 22, "2 eV": 19, "3 eV": 15, "5 eV": 19}, "colour_CIELAB": {"L*": 74, "a*": 0, "b*": 2, "C*": 2}, "sunlight_absorbed_by_an_opaque_piece_percent": 49, "daylight_through_a_10_nm_film_percent": 24, "width_of_hyperbolic_range_eV": 0.01, "absorption_of_a_small_sphere_in_water_um2_per_um3": {"400 to 700 nm": 11, "700 to 1350 nm": 4.4}, "mean_interband_ε2_from_800_to_2500_nm": 29}, "ground_state": {"method": "r²SCAN", "program": "dft", "energy_above_hull_meV_per_atom": 34, "magnetic_order": "none"}, "notes_on_the_results": {"notes": ["The free electrons' plasma energy is 2.46 eV (2.7 across c and 1.9 along c). The plasmon is given for light polarised across c, where the crystal conducts best. That polarisation's ε₁ first rises through zero at 0.39 eV, but with an ε₂ of 16 that is too damped to count as a plasmon. The lowest zero that is sharp, or has little loss, is the plasmon at 19.77 eV.", "Up to 8 eV, the mean ε₂ of the transitions between bands has local peaks of 39 at 1.0 eV and 21 at 4.6 eV. For light polarised across c, the ε₂ of the transitions between bands is already over 1 at 0.3 eV, the lowest energy that is looked at, so no onset is given. A clear window, in which it stays under 1 just above the plasmon, is looked for only where the plasmon lies under 5 eV.", "The absorption of a small sphere of it in water has no strong, clear peak between 0.5 and 5 eV, but rises to 29 μm² per μm³ by 5 eV. The sphere's plasmon needs ε₁ near −3.5 and a small ε₂.", "From 0.3 eV, the lowest energy that is looked at, to 0.38 eV, ε₁ is negative for one polarisation and positive for another. But to count as hyperbolic it has to be larger in size than ε₂ in both, and no such range is 0.05 eV wide. Within that stretch it comes nearest at 0.31 eV, where ε is −31 + 26i across c and 18 + 14i along c."]}, "run_times": {"this_property": ["r²SCAN single point with independent-particle optics (12 atoms, 360 k-points, 77 empty bands): 20 min on 4 vCPUs (AMD EPYC)."]}}